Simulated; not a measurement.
{"material": "amorphous AlN", "defect": "interstitial Ag", "method": "These results are calculated by density functional theory, in the hybrid HSE06 unless a key names another functional. The film is modelled by 6 periodic cells, with no surface, which were chosen from 12 for a low energy and a wide gap. First the learned potential PET-MAD-S 1.6 quenched them from the melt at about 100 K/ps, with springs to keep hot anions from pairing. r²SCAN then aged each by keeping whichever of over 100 local disturbances lowered it, and r²SCAN+rVV10 relaxed it to zero stress. Plain r²SCAN then relaxed its atoms once more. Each site is a random hollow of a cell. The film only relaxes about the defect, and isn't melted or annealed with it, so an impurity that was there during growth may be bonded otherwise. The search can move the defect by a bond or more, and to another place at each charge. Our plane-wave PAW DFT code relaxed each charge at fixed volume and spin, first in r²SCAN (500 eV) from distorted starts and from the neighbouring charges' structures, and then in HSE06 (450 eV) from the best of those, at the k-point (¼, ¼, ¼), with Γ too for the band edges. Spin–orbit coupling and zero-point motion are left out. Charged cells have Kumagai and Oba's correction, and vertical levels that of Gake et al., both in our own code, with the film's dielectric constants from perturbation theory in r²SCAN, at Γ in one to three of its cells.", "known_error": "In our tests, mostly on vacancies, H and main-group guests in oxides and nitrides, a site's thermodynamic level in HSE06 moved by 0.05 eV in VASP at the same structures (root mean square), by 0.2 in a cell four times as large, and by 0.2 with 60% more starts, which moved a mean of six sites by 0.1. Most hardly moved, and a few by 1 eV or more. Those starts moved HSE06's vertical levels by 0.4 eV, and formation energies in both HSE06 and r²SCAN by 0.2, apart from two sites in Si₃N₄. Where we compared them, HSE06's gaps of such cells lay from about 1.5 eV under measured ones (SiO₂ and AlN) to about 1 over (Nb₂O₅), so whether a level near an edge is in a real film's gap isn't settled.", "check_against_measurements": "We found no measured level of an identified defect in an amorphous nitride. In HSE06, eleven vertical levels in amorphous oxides were 0.9 eV from measured absorption, photoemission and detrapping energies (root mean square), which misses our bar of 0.6, though an absorption also has the attraction that these leave out. The error in a change was 1.2 eV, against 2.1 for predicting none. HSE06's thermodynamic levels in two silicate glasses failed against redox potentials in melts: under 80% of pairs were in order, and changes were worse than predicting none. A melt compensates each charge and these cells don't, and the errors follow the defect's charge, by about 1 eV for each unit.", "definitions": "A level is the Fermi level at which two relaxed charges are equal in energy, whatever barrier lies between them. A vertical level keeps the atoms of its first charge, and has no attraction between electron and hole. Each method's edges are its own highest filled and lowest empty levels of the same cell with nothing added. They can be tail states, and they and the film's own traps can lie on the miscoordinated atoms that a fast quench leaves. U is the level at which a charge gains an electron less that at which it loses one. It is given only at sites where every carrier is on or beside the defect, and the spin on the Ag changes in both steps with no bond between anions made or broken, so its mean needn't be the difference of the mean levels. A carrier counts as spread if under about half of it lies in a sphere of 15 atoms' volume. So small a cell can't hold a shallow, hydrogen-like state. A state with no unpaired electron is spin-restricted. Each method has its own state of each charge, which is the lowest that it found, except that one with a spread carrier has to be 0.7 eV lower to count, and one with a carrier trapped elsewhere 0.5 eV. Charges that weren't tried can be lower, as the film itself can trap further carriers. A bond is any contact within 0.45 Å of the covalent radii's sum that no third atom bridges at over 80°. Formation energies have the Fermi level at the method's own valence edge, and exchange atoms with fcc Ag. They leave out what the glass itself gained, where undoing the defect shows a gain. If the Ag held all the change, its formal valence would be the charge. An atom's spin or share is that in its Voronoi cell.", "charges_tried": ["+3", "+2", "+1", "0", "−1"], "site": "5 of 6", "place_angstrom": [3.93, 2.29, 9.77], "the_host_cells_atoms_by_number_of_bonds_in_r2scan": {"Al": {"3": 2, "4": 50, "5": 2}, "N": {"3": 3, "4": 48, "5": 3}}, "structure_before_relaxing_made_from_the_r2scan_host": {"lattice_angstrom": [[10.479, -0.015, 0.032], [-0.015, 10.631, 0.062], [0.032, 0.062, 10.522]], "positions_angstrom": {"Al1": [3.15, 1.69, 5.89], "Al2": [1.75, 6.84, 5.74], "Al3": [10.29, 4.78, 3.6], "Al4": [6.52, 10.63, 10.24], "Al5": [8.08, 7.09, 2.48], "Al6": [2.25, 2.77, 8.8], "Al7": [0.48, 4.71, 6.62], "Al8": [5.97, 8.87, 3.47], "Al9": [9.98, 8.97, 7.02], "Al10": [8.47, 1.55, 9.95], "Al11": [3.83, 9.45, 5.52], "Al12": [2.97, 8.74, 2.9], "Al13": [4.85, 1.46, 7.86], "Al14": [4.55, 6.6, 1.9], "Al15": [8.0, 0.51, 7.07], "Al16": [7.97, 5.59, 5.41], "Al17": [8.32, 9.63, 1.28], "Al18": [0.63, 9.84, 2.33], "Al19": [9.01, 6.24, 8.34], "Al20": [2.17, 10.35, 8.19], "Al21": [5.87, 0.84, 5.16], "Al22": [10.29, 8.22, 10.36], "Al23": [2.81, 4.69, 3.76], "Al24": [1.4, 5.69, 9.27], "Al25": [7.61, 2.98, 6.95], "Al26": [4.69, 9.55, 8.3], "Al27": [9.5, 5.53, 0.59], "Al28": [3.67, 4.59, 6.86], "Al29": [9.61, 3.19, 1.52], "Al30": [6.46, 1.45, 2.33], "Al31": [1.29, 6.65, 1.68], "Al32": [5.45, 3.51, 4.5], "Al33": [6.77, 8.62, 6.18], "Al34": [7.8, 8.93, 8.92], "Al35": [0.27, 1.67, 6.6], "Al36": [8.44, 10.18, 4.32], "Al37": [1.11, 10.14, 5.19], "Al38": [10.3, 7.6, 4.13], "Al39": [8.29, 2.49, 4.54], "Al40": [2.15, 4.25, 1.29], "Al41": [4.29, 5.2, 9.83], "Al42": [3.2, 1.28, 3.08], "Al43": [3.3, 7.14, 7.7], "Al44": [6.4, 7.1, 0.09], "Al45": [0.46, 1.57, 3.57], "Al46": [6.67, 4.56, 1.71], "Al47": [0.76, 0.87, 0.32], "Al48": [4.6, 3.0, 1.59], "Al49": [9.87, 3.48, 9.01], "Al50": [4.78, 6.69, 4.98], "Al51": [6.12, 6.61, 7.74], "Al52": [3.08, 8.1, 10.41], "Al53": [7.17, 4.3, 9.81], "Al54": [3.65, 0.27, 0.32], "N55": [0.52, 8.19, 5.66], "N56": [8.35, 9.56, 6.15], "N57": [5.46, 4.02, 0.19], "N58": [6.38, 1.46, 6.85], "N59": [1.44, 0.96, 2.08], "N60": [7.03, 8.83, 0.12], "N61": [2.55, 4.32, 9.96], "N62": [4.51, 6.86, 0.05], "N63": [4.45, 1.88, 4.63], "N64": [1.21, 5.18, 4.79], "N65": [0.7, 3.12, 7.72], "N66": [4.61, 1.12, 1.71], "N67": [10.1, 2.3, 10.51], "N68": [3.46, 7.63, 5.92], "N69": [1.12, 8.05, 2.85], "N70": [10.17, 9.85, 0.72], "N71": [7.52, 0.82, 0.94], "N72": [9.23, 7.23, 1.07], "N73": [8.23, 4.23, 0.87], "N74": [10.2, 10.42, 3.93], "N75": [2.76, 10.07, 4.18], "N76": [8.03, 3.07, 8.78], "N77": [2.99, 3.21, 2.56], "N78": [7.16, 3.85, 5.32], "N79": [7.3, 1.01, 3.95], "N80": [6.04, 3.28, 2.76], "N81": [4.96, 0.36, 9.4], "N82": [1.91, 5.82, 7.39], "N83": [6.17, 8.52, 7.93], "N84": [3.09, 8.7, 8.66], "N85": [1.46, 1.66, 5.15], "N86": [6.47, 6.35, 1.88], "N87": [8.98, 1.88, 6.21], "N88": [9.02, 6.21, 3.88], "N89": [6.53, 6.78, 5.82], "N90": [3.71, 0.08, 6.93], "N91": [3.1, 9.31, 1.16], "N92": [3.58, 2.82, 7.44], "N93": [2.9, 5.79, 2.19], "N94": [2.22, 0.99, 9.6], "N95": [9.24, 5.37, 6.74], "N96": [5.63, 9.62, 5.1], "N97": [1.43, 7.2, 10.4], "N98": [7.24, 6.08, 9.14], "N99": [9.44, 8.08, 8.59], "N100": [7.76, 8.91, 3.01], "N101": [4.2, 4.88, 5.02], "N102": [8.02, 0.14, 8.86], "N103": [0.66, 10.47, 7.12], "N104": [4.56, 7.74, 3.34], "N105": [0.38, 4.84, 1.72], "N106": [4.53, 5.74, 8.02], "N107": [10.12, 5.24, 9.42], "N108": [9.69, 2.97, 3.39], "Ag109": [3.93, 2.29, 9.77]}}, "gap_in_hse06_ev": 3.39, "gap_in_r2scan_ev": 2.66, "levels": [{"charges": "+3/+2", "above_valence_edge_in_hse06_ev": 1.46, "below_conduction_edge_in_hse06_ev": 1.93, "above_valence_edge_in_r2scan_ev": 0.82, "notes_on_hse06": ["Here a carrier lies mainly on the film's atoms beyond the defect's first neighbours at charge +3 and +2, in a trap that the film has anyway or that the defect made."]}, {"charges": "+2/+1", "above_valence_edge_in_hse06_ev": 0.78, "below_conduction_edge_in_hse06_ev": 2.61, "above_valence_edge_in_r2scan_ev": 0.11, "notes_on_hse06": ["Here a carrier lies mainly on the film's atoms beyond the defect's first neighbours at charge +2, in a trap that the film has anyway or that the defect made."]}, {"charges": "+1/0", "above_valence_edge_in_hse06_ev": 1.94, "below_conduction_edge_in_hse06_ev": 1.45, "above_valence_edge_in_r2scan_ev": 1.3}, {"charges": "0/−1", "above_valence_edge_in_hse06_ev": 1.98, "below_conduction_edge_in_hse06_ev": 1.41, "above_valence_edge_in_r2scan_ev": 1.44}, {"charges": "+3/+1", "above_valence_edge_in_hse06_ev": 1.12, "below_conduction_edge_in_hse06_ev": 2.27, "above_valence_edge_in_r2scan_ev": 0.47, "notes_on_hse06": ["Here a carrier lies mainly on the film's atoms beyond the defect's first neighbours at charge +3, in a trap that the film has anyway or that the defect made."]}], "vertical_levels": [{"from_charge": "0", "to_charge": "+1", "above_valence_edge_in_hse06_ev": 0.86, "below_conduction_edge_in_hse06_ev": 2.53}, {"from_charge": "0", "to_charge": "−1", "above_valence_edge_in_hse06_ev": 2.8, "below_conduction_edge_in_hse06_ev": 0.59}, {"from_charge": "−1", "to_charge": "0", "above_valence_edge_in_hse06_ev": 1.21, "below_conduction_edge_in_hse06_ev": 2.18}], "u_by_charge_in_hse06_ev": {"0": 0.04}, "states_in_hse06": [{"charge": "+3", "unpaired_electrons": 0, "carriers": "some trapped elsewhere in the film", "lowest_of_the_charges_tried_at_fermi_levels": "below 1.12 eV", "formation_energy_in_r2scan_ev": 0.06, "correction_included_in_hse06_ev": 2.64, "bonds_of_the_added_Ag": "N at 2.06, N at 2.06, Al at 2.58 Å", "new_bonds_between_anions": ["N59–N77 at 1.47 Å"], "trapped_pairs": [{"what": "two holes, in a new bond", "mainly_on": [{"atom": "N59", "from_the_added_atom_angstrom": 3.8, "bonds": "N at 1.47, Al at 1.93, Al at 1.93, Al at 2.02 Å"}, {"atom": "N77", "from_the_added_atom_angstrom": 3.5, "bonds": "N at 1.47, Al at 1.87, Al at 1.87, Al at 2.30 Å"}]}], "unpaired_electrons_tried_in_either_method": [0, 2], "starts": {"HSE06": 2, "r²SCAN": 23}, "largest_force_ev_per_angstrom": 0.018, "relaxed_positions_of_atoms_that_moved_over_0.15_angstrom": {"Al3": [10.21, 4.61, 3.42], "Al4": [5.92, 10.51, 11.08], "Al8": [5.87, 9.15, 3.3], "Al10": [8.07, 1.61, 9.75], "Al11": [3.93, 9.41, 5.63], "Al12": [2.88, 8.58, 3.03], "Al15": [8.24, 0.52, 6.97], "Al18": [0.64, 9.5, 2.13], "Al21": [6.05, 0.76, 5.22], "Al22": [10.15, 8.1, 10.22], "Al23": [2.7, 4.52, 3.91], "Al27": [9.46, 5.27, 0.62], "Al29": [9.03, 2.53, 1.43], "Al30": [6.48, 1.44, 2.53], "Al31": [0.72, 6.76, 1.54], "Al34": [7.78, 9.14, 8.96], "Al35": [0.39, 1.73, 6.48], "Al36": [8.61, 10.14, 4.2], "Al37": [1.09, 9.85, 5.07], "Al38": [10.46, 7.04, 4.28], "Al40": [2.03, 4.28, 1.21], "Al41": [4.18, 5.39, 9.9], "Al42": [3.71, 0.7, 3.31], "Al45": [0.77, 1.6, 3.5], "Al47": [-0.11, 0.49, -0.74], "Al48": [4.36, 3.67, 1.85], "Al52": [2.91, 8.2, 10.49], "Al54": [2.58, 0.48, 0.59], "N56": [8.46, 9.57, 6.03], "N57": [5.39, 4.24, 0.26], "N58": [6.52, 1.37, 6.91], "N59": [2.32, 1.48, 2.22], "N60": [6.98, 8.97, 0.15], "N62": [4.42, 7.05, 0.19], "N63": [4.58, 1.77, 4.65], "N64": [1.09, 5.29, 4.72], "N66": [5.19, 0.06, 2.23], "N67": [9.84, 2.18, 10.35], "N69": [1.11, 7.82, 2.94], "N70": [10.07, 9.73, 0.63], "N71": [7.54, 1.0, 1.0], "N72": [9.33, 7.06, 1.08], "N73": [8.14, 4.07, 0.89], "N74": [10.45, 10.47, 3.67], "N75": [2.79, 9.94, 4.29], "N76": [7.82, 3.17, 8.71], "N77": [2.71, 2.91, 2.27], "N79": [7.46, 1.0, 4.0], "N85": [1.59, 2.05, 5.1], "N88": [8.96, 6.04, 3.82], "N91": [2.5, 9.43, 1.34], "N93": [3.39, 5.22, 2.26], "N94": [1.83, 0.92, 9.45], "N102": [8.68, 0.18, 8.75], "N103": [0.74, 10.46, 6.91], "N108": [9.74, 2.79, 3.2], "Ag109": [5.01, 2.37, 10.19]}}, {"charge": "+2", "unpaired_electrons": 1, "carriers": "some trapped elsewhere in the film", "formation_energy_in_r2scan_ev": 0.88, "correction_included_in_hse06_ev": 1.44, "bonds_of_the_added_Ag": "N at 2.17, N at 2.23, Al at 2.47, Al at 2.66, Al at 2.95 Å", "new_bonds_between_anions": ["N59–N77 at 1.48 Å"], "atoms_with_most_spin": [{"atom": "Ag109", "spin": 0.23}, {"atom": "Al54", "spin": 0.2, "from_the_added_atom_angstrom": 2.7, "bonds": "N at 1.87, N at 1.91, N at 1.95, Ag at 2.66 Å"}, {"atom": "N81", "spin": 0.11, "from_the_added_atom_angstrom": 2.2, "bonds": "Al at 1.83, Al at 1.85, Al at 1.89, Ag at 2.17 Å"}], "trapped_pairs": [{"what": "two holes, in a new bond", "mainly_on": [{"atom": "N59", "from_the_added_atom_angstrom": 3.5, "bonds": "N at 1.48, Al at 1.93, Al at 1.94, Al at 1.95 Å"}, {"atom": "N77", "from_the_added_atom_angstrom": 3.3, "bonds": "N at 1.48, Al at 1.88, Al at 1.91, Al at 2.12 Å"}]}], "other_minima": [{"uncorrected_energy_over_this_in_hse06_ev": 0.53, "unpaired_electrons": 1}], "unpaired_electrons_tried_in_either_method": [1], "starts": {"HSE06": 3, "r²SCAN": 23}, "largest_force_ev_per_angstrom": 0.016, "relaxed_positions_of_atoms_that_moved_over_0.15_angstrom": {"Al3": [10.22, 4.62, 3.41], "Al4": [5.93, 10.54, 11.06], "Al8": [5.87, 9.15, 3.3], "Al10": [8.03, 1.59, 9.73], "Al11": [3.94, 9.42, 5.63], "Al12": [2.89, 8.61, 3.01], "Al13": [5.0, 1.45, 7.79], "Al15": [8.24, 0.53, 6.96], "Al18": [0.65, 9.55, 2.12], "Al21": [6.05, 0.77, 5.2], "Al22": [10.14, 8.12, 10.22], "Al23": [2.7, 4.48, 3.89], "Al26": [4.79, 9.62, 8.4], "Al27": [9.44, 5.28, 0.62], "Al29": [9.0, 2.53, 1.42], "Al30": [6.46, 1.44, 2.51], "Al31": [0.7, 6.78, 1.52], "Al34": [7.77, 9.15, 8.95], "Al35": [0.39, 1.73, 6.51], "Al36": [8.62, 10.15, 4.19], "Al37": [1.09, 9.86, 5.08], "Al38": [10.47, 7.06, 4.26], "Al40": [2.02, 4.31, 1.23], "Al41": [4.19, 5.39, 9.91], "Al42": [3.69, 0.71, 3.31], "Al45": [0.75, 1.63, 3.56], "Al47": [-0.12, 0.49, -0.75], "Al48": [4.33, 3.61, 1.82], "Al52": [2.91, 8.26, 10.5], "Al54": [2.6, 0.63, 0.63], "N56": [8.46, 9.57, 6.02], "N57": [5.4, 4.23, 0.23], "N58": [6.55, 1.4, 6.85], "N59": [2.25, 1.54, 2.32], "N62": [4.41, 7.07, 0.19], "N63": [4.57, 1.78, 4.64], "N64": [1.1, 5.3, 4.71], "N66": [5.19, 0.04, 2.24], "N67": [9.81, 2.18, 10.35], "N69": [1.11, 7.85, 2.92], "N70": [10.06, 9.74, 0.63], "N71": [7.54, 1.0, 1.0], "N72": [9.32, 7.07, 1.07], "N73": [8.13, 4.07, 0.88], "N74": [10.45, 10.49, 3.68], "N75": [2.8, 9.95, 4.3], "N76": [7.82, 3.17, 8.7], "N77": [2.62, 2.97, 2.4], "N79": [7.46, 1.01, 3.98], "N80": [5.88, 3.25, 2.75], "N81": [5.31, 0.44, 9.36], "N85": [1.59, 2.05, 5.15], "N87": [9.11, 1.97, 6.17], "N88": [8.97, 6.06, 3.82], "N91": [2.5, 9.51, 1.34], "N93": [3.41, 5.22, 2.25], "N94": [1.8, 0.92, 9.45], "N102": [8.68, 0.18, 8.73], "N103": [0.75, 10.45, 6.91], "N105": [0.43, 4.98, 1.72], "N108": [9.73, 2.81, 3.2], "Ag109": [4.63, 2.26, 10.34]}}, {"charge": "+1", "unpaired_electrons": 0, "carriers": "on or beside the defect", "lowest_of_the_charges_tried_at_fermi_levels": "above 1.12 eV and below 1.94 eV", "formation_energy_in_r2scan_ev": 0.99, "correction_included_in_hse06_ev": 0.6, "bonds_of_the_added_Ag": "N at 2.05, N at 2.06, Al at 2.97, Al at 3.11 Å", "other_minima": [{"uncorrected_energy_over_this_in_hse06_ev": 0.34, "unpaired_electrons": 0}], "unpaired_electrons_tried_in_either_method": [0, 2], "starts": {"HSE06": 2, "r²SCAN": 21}, "largest_force_ev_per_angstrom": 0.046, "relaxed_positions_of_atoms_that_moved_over_0.15_angstrom": {"Al4": [5.17, 10.06, 11.14], "Al8": [5.8, 9.23, 3.33], "Al10": [8.06, 1.67, 9.83], "Al15": [8.15, 0.55, 7.03], "Al17": [8.1, 9.88, 1.26], "Al18": [0.48, 9.85, 2.23], "Al20": [2.16, 10.26, 8.05], "Al22": [10.12, 8.17, 10.24], "Al23": [2.81, 4.59, 3.89], "Al27": [9.5, 5.31, 0.66], "Al29": [9.09, 2.56, 1.46], "Al30": [6.5, 1.45, 2.5], "Al31": [0.74, 6.88, 1.53], "Al34": [7.68, 9.17, 9.0], "Al38": [10.31, 7.95, 4.11], "Al39": [8.5, 2.49, 4.53], "Al42": [3.53, 0.89, 3.25], "Al45": [1.09, 2.04, 3.28], "Al47": [-0.16, 0.51, -0.76], "Al48": [4.33, 3.65, 1.92], "Al54": [2.44, 0.26, 0.49], "N57": [5.41, 4.14, 0.26], "N59": [1.68, 0.68, 2.08], "N60": [6.79, 9.0, 0.19], "N66": [5.13, 0.19, 2.28], "N67": [9.88, 2.24, 10.32], "N69": [1.23, 8.09, 2.74], "N70": [9.99, 9.78, 0.63], "N71": [7.74, 1.16, 1.15], "N72": [9.33, 7.1, 1.08], "N74": [10.15, 9.93, 3.89], "N76": [7.83, 3.19, 8.71], "N77": [2.69, 2.99, 2.69], "N79": [7.42, 1.07, 4.05], "N80": [5.89, 3.26, 2.78], "N88": [9.08, 6.36, 3.89], "N91": [3.33, 9.34, 0.99], "N93": [3.45, 5.29, 2.22], "N94": [1.78, 0.86, 9.4], "N99": [9.28, 8.12, 8.57], "N100": [7.64, 9.01, 2.93], "N102": [8.57, 0.22, 8.81], "N105": [0.49, 5.07, 1.78], "N108": [9.83, 2.93, 3.24], "Ag109": [5.18, 2.21, 10.31]}}, {"charge": "0", "unpaired_electrons": 1, "carriers": "on or beside the defect", "lowest_of_the_charges_tried_at_fermi_levels": "above 1.94 eV and below 1.98 eV", "formation_energy_in_r2scan_ev": 2.29, "bonds_of_the_added_Ag": "N at 2.15, N at 2.21, Al at 2.47, Al at 2.72, Al at 3.08 Å", "atoms_with_most_spin": [{"atom": "Ag109", "spin": 0.22}, {"atom": "Al54", "spin": 0.17, "from_the_added_atom_angstrom": 2.7, "bonds": "N at 1.82, N at 1.87, N at 1.89, Ag at 2.72 Å"}, {"atom": "Al48", "spin": 0.11, "from_the_added_atom_angstrom": 2.5, "bonds": "N at 1.83, N at 1.90, N at 1.95, N at 2.16, Ag at 2.47 Å"}], "unpaired_electrons_tried_in_either_method": [1], "starts": {"HSE06": 1, "r²SCAN": 24}, "largest_force_ev_per_angstrom": 0.014, "relaxed_positions_of_atoms_that_moved_over_0.15_angstrom": {"Al4": [5.19, 10.1, 11.12], "Al8": [5.81, 9.21, 3.33], "Al10": [8.03, 1.65, 9.83], "Al15": [8.15, 0.55, 7.02], "Al17": [8.1, 9.87, 1.27], "Al18": [0.5, 9.86, 2.22], "Al22": [10.11, 8.18, 10.24], "Al23": [2.8, 4.6, 3.9], "Al27": [9.48, 5.31, 0.66], "Al29": [9.07, 2.56, 1.46], "Al30": [6.49, 1.45, 2.49], "Al31": [0.73, 6.89, 1.52], "Al34": [7.67, 9.18, 9.0], "Al38": [10.32, 7.96, 4.11], "Al39": [8.5, 2.49, 4.53], "Al42": [3.53, 0.87, 3.25], "Al45": [1.08, 2.05, 3.32], "Al47": [-0.15, 0.51, -0.74], "Al48": [4.28, 3.56, 1.94], "Al54": [2.53, 0.43, 0.54], "N59": [1.66, 0.7, 2.12], "N60": [6.81, 8.98, 0.2], "N66": [5.16, 0.14, 2.32], "N67": [9.87, 2.24, 10.33], "N69": [1.24, 8.09, 2.73], "N70": [9.98, 9.78, 0.64], "N71": [7.73, 1.15, 1.14], "N72": [9.32, 7.1, 1.08], "N74": [10.16, 9.93, 3.89], "N76": [7.84, 3.18, 8.7], "N77": [2.6, 3.04, 2.78], "N79": [7.42, 1.07, 4.05], "N80": [5.88, 3.25, 2.77], "N81": [5.12, 0.37, 9.39], "N88": [9.08, 6.36, 3.88], "N91": [3.34, 9.4, 0.98], "N93": [3.47, 5.25, 2.21], "N94": [1.78, 0.86, 9.4], "N99": [9.28, 8.12, 8.57], "N100": [7.65, 8.99, 2.94], "N102": [8.57, 0.22, 8.81], "N105": [0.49, 5.09, 1.78], "N108": [9.82, 2.94, 3.24], "Ag109": [4.64, 2.16, 10.49]}}, {"charge": "−1", "unpaired_electrons": 0, "carriers": "on or beside the defect", "lowest_of_the_charges_tried_at_fermi_levels": "above 1.98 eV", "formation_energy_in_r2scan_ev": 3.73, "correction_included_in_hse06_ev": -0.27, "bonds_of_the_added_Ag": "N at 2.24, N at 2.28, Al at 2.39, Al at 2.52, Al at 3.01 Å", "unpaired_electrons_tried_in_either_method": [0], "starts": {"HSE06": 1, "r²SCAN": 19}, "largest_force_ev_per_angstrom": 0.023, "relaxed_positions_of_atoms_that_moved_over_0.15_angstrom": {"Al4": [5.18, 10.15, 11.13], "Al8": [5.82, 9.17, 3.34], "Al10": [8.01, 1.65, 9.83], "Al15": [8.15, 0.56, 7.02], "Al17": [8.09, 9.86, 1.28], "Al18": [0.51, 9.86, 2.23], "Al22": [10.11, 8.19, 10.25], "Al23": [2.78, 4.63, 3.91], "Al27": [9.48, 5.31, 0.66], "Al29": [9.06, 2.57, 1.46], "Al30": [6.48, 1.43, 2.49], "Al31": [0.72, 6.9, 1.52], "Al34": [7.67, 9.19, 9.01], "Al38": [10.32, 7.95, 4.11], "Al39": [8.49, 2.49, 4.53], "Al42": [3.54, 0.8, 3.23], "Al45": [1.06, 2.04, 3.35], "Al47": [-0.15, 0.51, -0.72], "Al48": [4.17, 3.39, 2.04], "Al54": [2.57, 0.54, 0.57], "N57": [5.51, 4.13, 0.08], "N59": [1.66, 0.7, 2.16], "N60": [6.8, 8.98, 0.2], "N66": [5.2, 0.08, 2.36], "N67": [9.87, 2.24, 10.34], "N69": [1.24, 8.09, 2.74], "N70": [9.97, 9.78, 0.65], "N71": [7.72, 1.15, 1.15], "N72": [9.32, 7.1, 1.08], "N74": [10.16, 9.92, 3.9], "N75": [2.83, 9.95, 4.26], "N76": [7.88, 3.17, 8.68], "N77": [2.46, 3.11, 2.86], "N79": [7.43, 1.06, 4.05], "N80": [5.86, 3.24, 2.77], "N81": [5.2, 0.39, 9.37], "N88": [9.09, 6.35, 3.88], "N91": [3.33, 9.43, 0.99], "N93": [3.52, 5.2, 2.21], "N94": [1.76, 0.86, 9.42], "N97": [1.36, 7.31, 10.31], "N99": [9.29, 8.13, 8.58], "N102": [8.57, 0.22, 8.81], "N105": [0.49, 5.1, 1.77], "N108": [9.8, 2.94, 3.25], "Ag109": [4.52, 2.15, 10.58]}}]}